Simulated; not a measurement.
{"formula": "Ba3In7Ga4", "space_group": "C2/m", "property": "relaxed structure and formation energy", "method": {"name": "r²SCAN", "program": "dft", "known_error": "On alloys and other crystals with few anions or none in our tests, it missed measured formation enthalpies by 0.05 eV per atom and volumes by 1.5% on average. Its competing phases and elements may have used any of our builds. Put on one zero, their energies agreed within 0.13 meV per atom in nine of ten, but about one magnetic run in fifty ended in another state."}, "notes": ["A learned potential took the relaxation's first steps, and DFT finished it. No distortion of lower symmetry was looked for, except any that an order of spins or orbitals brings, so the crystal may be unstable against one.", "The hull is built from a list of measured and predicted phases of these elements, in the same method. Most of those were relaxed by a learned potential and then loosely by DFT, which in a few left the potential's cell as it was.", "The states at the Fermi level are averaged over about 0.1 eV.", "A label such as Ba1 counts that element's sites, in the structure's order.", "The formation energy is relative to bcc Ba, tetragonal In and α-Ga.", "Our list of phases has no other structure of this formula, so none was compared."], "structure": {"cell": {"a": 18.091, "b": 4.819, "c": 10.862, "beta": 125.82}, "sites": [["Ba", "2a", 0, 0, 0], ["Ba", "4i", 0.3147, 0, 0.3052], ["In", "2c", 0, 0, 0.5], ["In", "4i", 0.1615, 0, 0.4288], ["In", "4i", 0.333, 0, 0.9698], ["In", "4i", 0.4941, 0, 0.7072], ["Ga", "4i", 0.1458, 0, 0.873], ["Ga", "4i", 0.3411, 0, 0.7186]], "relaxed_in": "r²SCAN", "before_relaxation": {"source": "a calculated one from the Alexandria database", "space_group": "C2/m", "cell": {"a": 18.232, "b": 4.813, "c": 11.135, "beta": 126.02}, "sites": [["Ba", "2a", 0, 0, 0], ["Ba", "4i", 0.3158, 0, 0.3085], ["In", "2c", 0, 0, 0.5], ["In", "4i", 0.1614, 0, 0.4283], ["In", "4i", 0.3286, 0, 0.9669], ["In", "4i", 0.4952, 0, 0.7118], ["Ga", "4i", 0.1406, 0, 0.8668], ["Ga", "4i", 0.3416, 0, 0.7224]]}}, "values": {"formation_energy_eV_per_atom": -0.45, "energy_above_hull_meV_per_atom": 77, "cohesive_energy_eV_per_atom": 2.9, "band_gap_eV": 0.0, "states_at_fermi_level_per_eV_per_atom": 0.39, "unenhanced_sommerfeld_coefficient_mJ_per_K2_per_mol_of_atoms": 0.92, "density_g_per_cm3": 6.46, "volume_Å3_per_atom": 27.42, "magnetic_order": "none", "dimensions_of_bonding": 3, "is_polar": false, "nearest_neighbours_Å": {"In–Ga": 2.82, "Ba–Ga": 3.42}, "neighbours": {"Ba1": "6 Ga at 3.62 Å and 10 In (4 at 3.73, 2 at 3.78 and 4 at 3.94 Å)", "Ba2": "5 Ga (2 at 3.42, 2 at 3.60 and 1 at 3.82 Å) and 10 In at 3.54 to 3.84 Å", "In1": "2 Ga at 3.30 Å, 6 In (4 at 3.34 and 2 at 3.43 Å) and 4 Ba at 3.64 Å [cuboctahedron]", "In2": "3 Ga (2 at 2.88 and 1 at 2.91 Å), 5 In (2 at 3.32, 1 at 3.43 and 2 at 3.56 Å) and 4 Ba (2 at 3.59, 1 at 3.72 and 1 at 3.78 Å) [distorted cuboctahedron]", "In3": "4 Ga (1 at 2.82, 2 at 2.85 and 1 at 2.90 Å), 1 In at 3.04 Å and 5 Ba (2 at 3.54, 2 at 3.73 and 1 at 3.84 Å)", "In4": "3 Ga (1 at 2.84 and 2 at 3.29 Å), 5 In (1 at 3.04, 2 at 3.32 and 2 at 3.34 Å) and 4 Ba (1 at 3.54, 1 at 3.61 and 2 at 3.94 Å) [distorted cuboctahedron]", "Ga1": "6 In (3 at 2.85 to 2.90 and 3 at 3.29 to 3.30 Å) and 4 Ba (2 at 3.42, 1 at 3.62 and 1 at 3.82 Å)", "Ga2": "5 In at 2.82 to 2.91 Å and 4 Ba (2 at 3.60 and 2 at 3.62 Å)"}, "shortest_distances_of_other_pairs_Å": {"Ga–Ga": 3.93}, "lowest_mixture_of_other_formulas": [{"formula": "BaIn4", "space_group": "I4/mmm", "share_of_atoms": 0.536, "formation_energy_eV_per_atom": -0.513, "structure_is_from": "the Materials Project"}, {"formula": "BaGa4", "space_group": "I4/mmm", "share_of_atoms": 0.357, "formation_energy_eV_per_atom": -0.509, "structure_is_from": "the Materials Project"}, {"formula": "BaIn2", "space_group": "Imma", "share_of_atoms": 0.107, "formation_energy_eV_per_atom": -0.655, "structure_is_from": "the Materials Project"}], "energy_above_that_mixture_meV_per_atom": 77}, "notes_on_the_results": {"notes": ["No moments survive from a start with parallel spins."]}, "run_times": {"relaxation_and_ground_state": ["The learned potential PET-MAD, first guess at the structure, which DFT may not use (14 atoms): 17 s on 4 vCPUs (AMD EPYC).", "r²SCAN single point, 2 runs (14 atoms): 20 s (96 k-points, light settings) and 32 s (36 k-points, spin-polarised) on 4 vCPUs (Intel Xeon).", "r²SCAN single point, 2 runs (14 atoms): 9 s (96 k-points, spin-polarised, light settings) and 12 s (240 k-points) on 16 vCPUs (AMD EPYC).", "r²SCAN relaxation, 2 runs (14 atoms): 14 s (96 k-points, 7 steps) and 25 s (240 k-points, 6 steps) on 16 vCPUs (AMD EPYC).", "r²SCAN single point with band energies (14 atoms, 135 k-points, bands at 178 k-points): 25 s on 16 vCPUs (AMD EPYC).", "Together these used 27 vCPU-minutes."]}}